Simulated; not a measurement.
{"formula": "La6IrGa2", "space_group": "Amm2", "property": "Mössbauer parameters", "of": {"nucleus": "193Ir"}, "method": {"name": "r²SCAN", "program": "dft", "known_error": "These runs use's own PAW data, which differ from the ground state's."}, "notes": ["Spin–orbit coupling is left out, which can move the gradients at and beside Ir. In our tests it moved some heavy elements' by next to nothing, and Bi's in Bi₂Se₃ by over half."], "values": {"sites": {"Ir": {"isomer_shift_mm_per_s": 2.14, "quadrupole_splitting_mm_per_s": 2.11, "Vzz_1e21_V_per_m2": 13.1, "asymmetry": 0.54, "Vzz_axis": "along c (towards a neighbouring La)"}}}, "structure": {"cell": {"a": 4.568, "b": 14.514, "c": 7.963}, "sites": [["La", "2a", 0, 0, 0], ["La", "2b", 0.5, 0, 0.3632], ["La", "4d", 0, 0.2103, 0.3857], ["La", "4e", 0.5, 0.1281, 0.7171], ["Ir", "2a", 0, 0, 0.6214], ["Ga", "4e", 0.5, 0.164, 0.0985]], "relaxed_in": "r²SCAN", "starting_structure": "a calculated one from the Alexandria database"}, "ground_state": {"method": "r²SCAN", "program": "dft", "energy_above_hull_meV_per_atom": 29, "magnetic_order": "none"}, "notes_on_the_results": {"notes": ["The parameters are for atoms at rest. Velocities are for the γ ray of 73 keV. The splitting has the sign of eQVzz, for the ground level's tabulated quadrupole moment Q of +751 mb (Stone, IAEA, INDC(NDS)-0833, 2021).", "By Löwdin's projections in the DFT code, Ir's d orbitals hold 8.01 electrons, and dxy + dx²−y² − (dxz + dyz)/2 − dz² is −0.04, with z along the axis of Vzz. These counts move charge from anions to cations, so they compare only between sites with like neighbours, and to about 0.03 electron. A positive imbalance makes Vzz more positive, but uneven p orbitals, which aren't counted, often outweigh it.", "The isomer shift is against Ir metal, from the density at the nucleus by a straight line that is fitted to the measured shifts of 7 sites. So few sites make the known error itself unsure, and five of them are complex ions, which we calculated in salts of our own choice."]}, "run_times": {"this_property": ["r²SCAN single point with electric field gradients (9 atoms, 1,620 k-points): 8.0 min on 4 vCPUs (Intel Xeon).", "r²SCAN single point with electric field gradients on a coarser k-mesh as a check (9 atoms, 720 k-points): 3.4 min on 4 vCPUs (Intel Xeon).", "r²SCAN single point (9 atoms, 360 k-points): 62 s on 4 vCPUs (AMD EPYC).", "Together these used 50 vCPU-minutes."]}}